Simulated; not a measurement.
{"series": "Guests put into the same voids of amorphous Ti₄₇N₃₃O₂₀, in which only the guest changes", "guest": "V", "host": "amorphous Ti₄₇N₃₃O₂₀", "what": "One extra V atom, put in turn into each cell's roomiest void and the roomiest that lies 4.5 Å or more from that, and the lowest way that was found out of the place in which it comes to rest. That can be the site of a host atom, which it has pushed away. These are single hops, often uphill or with neighbours moving too, and not a path across the film.", "method": "Plane-wave PAW DFT in our DFT code, in neutral cells at the host's own lattice, with a Gaussian smearing of 0.1 eV and no vibrational terms. r²SCAN relaxed the atoms to about 0.025 eV/Å, and ran climbing-image elastic bands to 0.06, at the one k-point (¼, ¼, ¼) and without the program's default test that a top has only one unstable direction. Its energies are single points with a search for lower electronic states, on a shifted 2×2×2 mesh, with a smooth cutoff centred on 540 eV, and are extrapolated to no smearing. PBEsol and RPBE have the same structures, scaled to the host's volume in that functional, with no relaxation or search of their own, so a very low barrier can come out negative. They start from r²SCAN's state, or for a foreign guest from V to Ni afresh, with a moment on it.", "search": "The learned potential PET-MAD-S 1.6 let the guest fall, up to six times, to any lower state that it found within 2 Å or behind a barrier under 0.3 eV. It then pulled it in up to 16 directions until it rested in a well 2 Å or more away, and relaxed up to six of those paths. r²SCAN ran up to four of the lowest. From r²SCAN's start, another learned potential then made bands to up to 32 points around the guest, and r²SCAN ran up to three of the lowest. Where r²SCAN met a lower start, both searches proposed again from there, for up to six rounds in all. r²SCAN's lowest band from the last start that moves the guest 1.8 Å or more is given, with any that ends in a well preferred.", "definitions": "The solution energy is the cell's with the guest, less the host's and that of an atom of the guest's element. Where the host relaxed to a lower state once the guest was taken out, that state is the reference (host_settled_by_eV). The barrier is the path's top over its start, and the top over the element is the sum of those two. Any settling of the glass along the path counts in its top and end. Where the guest's resting place includes the chief moves of a still lower state, which the same cell reached once a guest was taken out in another run, that one is the reference (host_settled_in_another_run_by_eV). An element's reference is its crystal, relaxed in each functional: body-centred cubic V. A rate is (kT/h) exp(−barrier/kT), with that prefactor assumed, for a guest that is already at the start. It ignores the hop back, and so is no rate of diffusion. Neighbours lie within 0.45 Å of the sum of the two covalent radii. Charges and volumes are Bader's, and are null where the program warned of unstable basins at or beside the guest, and for Be, whose charges proved erratic. Moments are Hirshfeld's, and in a host that is otherwise no magnet a small one on the cell alone may be an artefact. atoms_near lists those within 3.6 Å of the guest, by their x, y and z from it in Å. band is at the one k-point, and gives each image's distance of the guest from its start in Å, and its energy in eV. Of the other bands, an unfinished one was usually stopped as too high, so its top is no saddle, and one to no well ends under 0.05 eV below its top. band's_warnings are the program's own codes. estimated_change_at_a_relaxed_volume_eV comes from the pressures and the bulk modulus, and isn't included in any value.", "lab_check": "This missed its check. It rests on three loose measurements of Cu's activation energy, with a mark of 25% on average. The last probably includes the energy of solution, and our mean top over the element is 58% under it. We found no value that we could use for amorphous Ta–N, Ta–Si–N, Ti–Si–N, W–N or a carbide. In 32 scored cases in metallic glasses the same barrier was on average 53% off, and too low in all. So these single hops' barriers and rates shouldn't be taken for those of long-range diffusion. No solution energy was checked.", "known_errors": "Sites differ, so in nitrides and carbides a case's mean solution energy has a standard error of about 0.24 eV (34% of its typical size), and its mean barrier one of 0.23 eV (18%). In other hosts those are 0.16 eV (26%) and 0.18 eV (16%). A missed path leaves a barrier too high, and a missed site leaves a solution energy too high and usually its barrier too low. A settling of the glass that no run exposed counts as binding, and leaves a solution energy too low. The later rounds of the search lowered the first round's top by over 0.1 eV in 161 of 791 voids. In 5% of hops the motion across the top is chiefly the host's, so the barrier of the guest's own step may differ. In 15 cases, a search twice as hard from another seed moved 90 solution energies by a mean of 0.24 eV (31% of their mean size): 22 down and 14 up by over 0.1 eV, and at worst by 2.0. It moved 88 barriers by a mean of 0.29 eV (22% of their mean size): 22 down and 24 up by over 0.1 eV, and at worst by 2.5. It moved those 15 cases' mean barriers by a mean of 0.16 eV (12% of their mean size). Going from the one k-point to the mesh moved 1309 barriers of voids and vacancies by a mean of 0.05 eV (5% of their mean size), and a 3×3×3 mesh then moved 16 voids' barriers by a mean of 0.02 eV (1% of their mean size). VASP's r²SCAN, on the same structures, differed from 23 barriers by a mean of 0.005 eV (0.5% of their mean size). The test of a top's order left 13 voids' barriers unchanged, 12 of them in metallic glasses. Three more, in trial cells of nitrides, gave no comparison, as the repeat found a lower start. No larger cell was tried.", "the_host": {"cells": "3 periodic cells with no surface, chosen from four or five for a low energy and no strong Bragg peak, though so small a cell can be partly ordered or demixed. Learned potentials quenched them from the melt (NEP89, under 1 GPa, at about 400 K/ps; PET-MAD-S 1.6 at about 700 K/ps), with springs to keep hot anions from pairing. The learned PET-MAD-S 1.6 annealed each briefly and kept whichever of 400 or more local disturbances, swaps of unlike atoms among them, lowered it, and r²SCAN relaxed it to about zero stress. Such a glass can still settle further, and a deposited film can be more porous, less pure or crystalline.", "atoms_in_a_cell": {"N": 40, "O": 24, "Ti": 56}, "in_r²SCAN_without_spin": {"density_g_cm3": 4.66, "one_cell's_rough_bulk_modulus_GPa": 180, "states_at_the_Fermi_level_per_eV_and_atom": 0.39, "mean_Bader_charges_e": {"N": -1.72, "O": -1.32, "Ti": 1.79}}}, "over_the_voids": {"barrier_eV": {"count": 6, "mean": {"r²SCAN": 1.15, "PBEsol": 1.18, "RPBE": 1.15}, "r²SCAN's_range": [2.06], "r²SCAN's_standard_error": 0.26, "methods'_agreement_beyond_0.05_eV": {"on_each_member's_sign": {"agree": 6, "disagree": 0}, "on_each_pair's_order": {"agree": 13, "disagree": 0, "too_close_to_tell": 2}}}}, "voids": [{"cell": 1, "barrier_eV": {"PBEsol": 0.41, "RPBE": 0.36}, "end_over_start_eV": {"PBEsol": 0.2, "RPBE": 0.05}, "log10_of_the_hop's_rate_per_s": {"100 °C": {"r²SCAN": 6.1, "PBEsol": 7.3, "RPBE": 8.0, "spread": 1.9}, "400 °C": {"r²SCAN": 9.4, "PBEsol": 10.0, "RPBE": 10.4, "spread": 1.0}}, "in_r²SCAN": {"start's_distance_from_the_void_Å": 0.7, "at_the_start": {"neighbours": {"N": {"count": 3, "shortest_Å": 2.06, "mean_Å": 2.19}, "O": {"count": 2, "shortest_Å": 2.0, "mean_Å": 2.12}, "Ti": {"count": 11, "shortest_Å": 2.61, "mean_Å": 3.16}}, "charge_e": 1.38, "volume_Å³": 10.4, "moment_μB": 2.0, "cell's_moment_μB": 2.0, "moment's_size_in_each_method_μB": {"r²SCAN": 2.0, "PBEsol": 1.4, "RPBE": 1.7}, "atoms_near": "O -0.39 1.34 -1.44; N -1.65 0.60 1.08; N 0.36 -1.29 1.75; O 0.95 1.43 1.42; N -0.80 -1.65 -1.39; Ti -0.40 0.37 2.55; Ti -0.52 -2.55 0.45; Ti -1.21 -0.14 -2.66; N 1.44 -0.50 -2.69; Ti 2.76 1.31 0.72; Ti 1.11 -2.27 -1.88; N 3.14 -0.62 0.55; Ti 1.41 1.45 -2.55; Ti 2.21 -2.05 1.26; Ti 3.07 -0.52 -1.31; Ti -0.45 3.34 -0.66; N 2.84 1.59 -1.17; Ti -2.85 -0.81 1.87; Ti -3.06 1.71 0.14; N -2.56 -2.30 0.71; N 1.30 -3.33 -0.09; Ti -2.85 -1.86 -1.14"}, "host_atoms_displaced_over_1_Å_at_the_start": {}, "rise_in_the_cell's_pressure_on_insertion_GPa": -0.03, "estimated_change_at_a_relaxed_volume_eV": {"solution_energy": 0.0, "barrier": 0.0}, "at_the_top": {"neighbours": {"N": {"count": 2, "shortest_Å": 1.91, "mean_Å": 2.26}, "O": {"count": 2, "shortest_Å": 1.89, "mean_Å": 1.96}, "Ti": {"count": 8, "shortest_Å": 2.62, "mean_Å": 3.04}}, "charge_e": 1.22, "volume_Å³": 12.3, "moment_μB": 1.8, "cell's_moment_μB": 3.7, "moment's_size_in_each_method_μB": {"r²SCAN": 1.8, "PBEsol": 1.3, "RPBE": 1.6}}, "moving_most_across_the_top": "the guest", "at_the_end": {"neighbours": {"N": {"count": 2, "shortest_Å": 1.88, "mean_Å": 2.05}, "O": {"count": 2, "shortest_Å": 1.93, "mean_Å": 1.94}, "Ti": {"count": 7, "shortest_Å": 2.32, "mean_Å": 2.92}}, "charge_e": 1.23, "volume_Å³": 10.8, "moment_μB": 0.8, "cell's_moment_μB": 2.7, "moment's_size_in_each_method_μB": {"r²SCAN": 0.8, "PBEsol": 0.3, "RPBE": 0.6}}, "jump_Å": 1.83, "neighbours_left_behind": 8, "other_atoms_that_moved_over_1_Å": [], "band": [[0.0, 0.0], [0.2, 0.13], [0.5, 0.25], [0.9, 0.45], [1.3, 0.18], [1.4, 0.29], [1.8, 0.38]], "band's_warnings": ["neb_electronic_states", "neb_end_point"], "other_bands'_tops_eV": ["1.39", "0.77 (unfinished)", "1.85 (unfinished)", "2.99 (unfinished)"], "moved_with_spin": true, "rise_in_the_cell's_pressure_from_start_to_top_GPa": 0.46}}, {"cell": 1, "barrier_eV": {"r²SCAN": 1.42, "PBEsol": 1.21, "RPBE": 1.38}, "end_over_start_eV": {"r²SCAN": 0.65, "PBEsol": 0.37, "RPBE": 0.45}, "log10_of_the_hop's_rate_per_s": {"100 °C": {"r²SCAN": -6.2, "PBEsol": -3.5, "RPBE": -5.7, "spread": 2.7}, "400 °C": {"r²SCAN": 2.5, "PBEsol": 4.1, "RPBE": 2.8, "spread": 1.6}}, "in_r²SCAN": {"start's_distance_from_the_void_Å": 4.1, "at_the_start": {"neighbours": {"N": {"count": 2, "shortest_Å": 1.78, "mean_Å": 1.83}, "O": {"count": 2, "shortest_Å": 1.95, "mean_Å": 2.0}, "Ti": {"count": 10, "shortest_Å": 2.67, "mean_Å": 3.19}}, "charge_e": 1.45, "volume_Å³": 10.3, "moment_μB": 1.0, "cell's_moment_μB": 1.7, "moment's_size_in_each_method_μB": {"r²SCAN": 1.0, "PBEsol": 0.0, "RPBE": 0.7}, "atoms_near": "N -0.42 1.70 0.33; N -1.68 -0.41 -0.71; O 0.96 -0.98 1.39; O 1.95 0.24 -0.58; Ti 1.02 0.22 -2.46; Ti -2.25 1.56 -0.46; Ti -0.53 -2.40 1.51; O 0.98 -2.00 -2.04; Ti 0.68 0.13 2.96; Ti 2.81 -1.03 0.83; N 0.89 2.20 -2.31; Ti -2.02 -0.26 -2.61; Ti -2.84 -1.85 -0.16; O -1.25 -3.31 -0.22; Ti -1.04 2.89 1.78; Ti 2.73 2.00 -1.11; Ti 0.11 3.48 -0.76"}, "host_atoms_displaced_over_1_Å_at_the_start": {"N": 1, "Ti": 2}, "estimated_change_at_a_relaxed_volume_eV": {"barrier": -0.11}, "at_the_top": {"neighbours": {"N": {"count": 5, "shortest_Å": 2.07, "mean_Å": 2.15}, "Ti": {"count": 8, "shortest_Å": 2.38, "mean_Å": 2.92}}, "charge_e": 1.23, "volume_Å³": 10.7, "moment_μB": 1.0, "cell's_moment_μB": 2.1, "moment's_size_in_each_method_μB": {"r²SCAN": 1.0, "PBEsol": 0.0, "RPBE": 0.1}, "atoms_near": "N -0.76 -1.92 -0.07; N -1.45 0.20 -1.49; N -0.38 -0.52 2.03; N 1.57 0.65 -1.40; N -0.98 1.96 0.55; Ti -2.30 -0.52 0.35; Ti 1.12 2.31 -0.13; Ti -0.26 1.45 2.43; Ti 1.87 -1.35 -1.72; Ti -1.08 -1.83 -1.95; Ti 0.06 0.69 -2.94; O 2.96 -1.24 0.01; Ti -1.77 2.38 -1.29; N 0.44 -1.49 -3.18; Ti 1.13 -0.98 3.22; N 2.96 1.78 0.86"}, "moving_most_across_the_top": "Ti, 2.4 Å from the guest", "at_the_end": {"neighbours": {"N": {"count": 5, "shortest_Å": 1.84, "mean_Å": 2.02}, "Ti": {"count": 7, "shortest_Å": 2.56, "mean_Å": 2.85}}, "charge_e": 1.54, "volume_Å³": 8.9, "moment_μB": 0.3, "cell's_moment_μB": 0.7, "moment's_size_in_each_method_μB": {"r²SCAN": 0.3, "PBEsol": 0.0, "RPBE": 0.0}}, "jump_Å": 2.2, "neighbours_left_behind": 7, "other_atoms_that_moved_over_1_Å": ["Ti 1.9"], "band": [[0.0, 0.0], [0.2, 0.1], [0.3, 0.1], [0.3, 0.16], [0.7, 0.5], [1.3, 1.3], [1.8, 1.41], [2.0, 0.94], [2.1, 0.98], [2.1, 0.75], [2.2, 0.62]], "band's_warnings": ["neb_electronic_states"], "other_bands'_tops_eV": ["1.44", "1.44", "1.55 (unfinished)", "2.25 (unfinished)"], "moved_with_spin": true, "rise_in_the_cell's_pressure_from_start_to_top_GPa": -1.19}}, {"cell": 2, "solution_energy_eV": {"r²SCAN": 0.26, "PBEsol": 0.39, "RPBE": 0.85}, "barrier_eV": {"r²SCAN": 2.06, "PBEsol": 1.86, "RPBE": 1.88}, "top_over_the_element_eV": {"r²SCAN": 2.32, "PBEsol": 2.25, "RPBE": 2.73}, "end_over_start_eV": {"r²SCAN": 1.62, "PBEsol": 1.63, "RPBE": 1.59}, "log10_of_the_hop's_rate_per_s": {"100 °C": {"r²SCAN": -15.0, "PBEsol": -12.2, "RPBE": -12.5, "spread": 2.8}, "400 °C": {"r²SCAN": -2.3, "PBEsol": -0.8, "RPBE": -0.9, "spread": 1.5}}, "host_settled_by_eV": {"r²SCAN": 0.09}, "in_r²SCAN": {"start's_distance_from_the_void_Å": 0.4, "at_the_start": {"neighbours": {"N": {"count": 2, "shortest_Å": 2.04, "mean_Å": 2.07}, "O": {"count": 4, "shortest_Å": 2.04, "mean_Å": 2.1}, "Ti": {"count": 7, "shortest_Å": 2.62, "mean_Å": 2.86}}, "charge_e": 1.5, "volume_Å³": 9.0, "moment_μB": 1.9, "cell's_moment_μB": 0.6, "moment's_size_in_each_method_μB": {"r²SCAN": 1.9, "PBEsol": 1.1, "RPBE": 1.6}}, "host_atoms_displaced_over_1_Å_at_the_start": {}, "rise_in_the_cell's_pressure_on_insertion_GPa": 0.99, "estimated_change_at_a_relaxed_volume_eV": {"solution_energy": 0.0, "barrier": 0.0}, "at_the_top": {"neighbours": {"O": {"count": 4, "shortest_Å": 1.98, "mean_Å": 2.01}, "Ti": {"count": 7, "shortest_Å": 2.59, "mean_Å": 3.0}}, "charge_e": 1.34, "volume_Å³": 11.3, "moment_μB": 2.0, "cell's_moment_μB": 0.7, "moment's_size_in_each_method_μB": {"r²SCAN": 2.0, "PBEsol": 1.2, "RPBE": 1.6}}, "moving_most_across_the_top": "the guest", "at_the_end": {"neighbours": {"O": {"count": 4, "shortest_Å": 1.94, "mean_Å": 2.01}, "Ti": {"count": 8, "shortest_Å": 2.69, "mean_Å": 2.96}}, "charge_e": 1.11, "volume_Å³": 12.1, "moment_μB": 2.0, "cell's_moment_μB": 1.3, "moment's_size_in_each_method_μB": {"r²SCAN": 2.0, "PBEsol": 1.5, "RPBE": 1.8}}, "jump_Å": 2.64, "neighbours_left_behind": 8, "other_atoms_that_moved_over_1_Å": [], "band": [[0.0, 0.0], [0.1, 0.26], [0.6, 1.5], [1.1, 1.96], [1.5, 1.96], [1.8, 2.09], [2.1, 1.68], [2.5, 1.39], [2.6, 1.46], [2.6, 1.52], [2.6, 1.57]], "band's_warnings": ["neb_electronic_states", "neb_end_point"], "other_bands'_tops_eV": ["2.09", "2.09", "2.09", "2.46 (unfinished)", "2.96 (unfinished)"], "moved_with_spin": true, "rise_in_the_cell's_pressure_from_start_to_top_GPa": -0.12}}, {"cell": 2, "solution_energy_eV": {"PBEsol": 0.48, "RPBE": 1.0}, "barrier_eV": {"r²SCAN": 0.74, "PBEsol": 1.01, "RPBE": 0.75}, "top_over_the_element_eV": {"r²SCAN": 1.32, "PBEsol": 1.49, "RPBE": 1.75}, "end_over_start_eV": {"r²SCAN": 0.41, "PBEsol": 0.61, "RPBE": 0.55}, "log10_of_the_hop's_rate_per_s": {"100 °C": {"r²SCAN": 2.9, "PBEsol": -0.7, "RPBE": 2.7, "spread": 3.6}, "400 °C": {"r²SCAN": 7.6, "PBEsol": 5.6, "RPBE": 7.5, "spread": 2.0}}, "host_settled_by_eV": {"r²SCAN": 0.09}, "in_r²SCAN": {"start's_distance_from_the_void_Å": 0.5, "at_the_start": {"neighbours": {"N": {"count": 2, "shortest_Å": 2.02, "mean_Å": 2.04}, "O": {"count": 3, "shortest_Å": 1.97, "mean_Å": 2.03}, "Ti": {"count": 7, "shortest_Å": 2.58, "mean_Å": 2.84}}, "charge_e": 1.4, "volume_Å³": 9.8, "moment_μB": 1.7, "cell's_moment_μB": 1.3, "moment's_size_in_each_method_μB": {"r²SCAN": 1.7, "PBEsol": 0.9, "RPBE": 1.4}, "atoms_near": "O -0.86 -0.58 -1.67; N -1.82 0.64 0.58; O 0.71 0.18 1.93; N 1.73 0.72 -0.87; O 0.92 -1.85 -0.10; Ti 1.30 -0.96 -2.01; Ti -1.15 0.43 2.38; Ti 0.49 -1.85 1.91; Ti 2.41 0.72 1.04; Ti -1.39 2.44 -0.42; Ti -2.83 -0.31 -0.87; O -0.56 2.91 1.32; O 0.10 2.98 -1.53; N -1.37 -1.67 2.56; Ti 1.30 1.78 -2.60"}, "host_atoms_displaced_over_1_Å_at_the_start": {}, "rise_in_the_cell's_pressure_on_insertion_GPa": 1.24, "estimated_change_at_a_relaxed_volume_eV": {"solution_energy": -0.01, "barrier": -0.04}, "at_the_top": {"neighbours": {"N": {"count": 2, "shortest_Å": 2.07, "mean_Å": 2.29}, "O": {"count": 3, "shortest_Å": 1.94, "mean_Å": 2.0}, "Ti": {"count": 7, "shortest_Å": 2.68, "mean_Å": 2.98}}, "charge_e": 1.48, "volume_Å³": 10.2, "moment_μB": 2.1, "cell's_moment_μB": 0.5, "moment's_size_in_each_method_μB": {"r²SCAN": 2.1, "PBEsol": 1.7, "RPBE": 1.9}, "atoms_near": "O -0.53 -0.21 -1.86; O 1.44 -1.30 -0.58; O 1.04 0.76 1.58; N -1.53 1.37 0.23; N -1.00 -1.19 1.98; Ti -0.45 1.98 1.74; Ti 0.90 -1.14 2.27; Ti -2.45 0.33 -1.29; N 2.08 1.37 -1.27; Ti 1.69 -0.34 -2.34; Ti 2.74 1.31 0.55; O -2.96 -1.21 -0.11; Ti -1.06 3.01 -0.93; Ti 0.87 -3.23 -0.59"}, "moving_most_across_the_top": "the guest", "at_the_end": {"neighbours": {"N": {"count": 2, "shortest_Å": 2.09, "mean_Å": 2.11}, "O": {"count": 3, "shortest_Å": 2.01, "mean_Å": 2.07}, "Ti": {"count": 7, "shortest_Å": 2.56, "mean_Å": 2.93}}, "charge_e": 1.47, "volume_Å³": 9.5, "moment_μB": 1.8, "cell's_moment_μB": 0.1, "moment's_size_in_each_method_μB": {"r²SCAN": 1.8, "PBEsol": 1.1, "RPBE": 1.5}}, "jump_Å": 2.04, "neighbours_left_behind": 5, "other_atoms_that_moved_over_1_Å": [], "band": [[0.0, 0.0], [0.0, 0.18], [0.1, 0.11], [0.2, 0.21], [0.9, 0.65], [1.6, 0.54], [2.0, 0.34]], "band's_warnings": ["neb_electronic_states"], "other_bands'_tops_eV": ["0.66", "0.70", "0.89", "0.89", "0.99 (unfinished)"], "moved_with_spin": true, "rise_in_the_cell's_pressure_from_start_to_top_GPa": 0.76}}, {"cell": 3, "solution_energy_eV": {"PBEsol": 0.26, "RPBE": 0.54}, "barrier_eV": {"RPBE": 0.75}, "top_over_the_element_eV": {"PBEsol": 1.05, "RPBE": 1.29}, "end_over_start_eV": {"PBEsol": 0.42, "RPBE": 0.36}, "log10_of_the_hop's_rate_per_s": {"100 °C": {"r²SCAN": 4.9, "PBEsol": 2.3, "RPBE": 2.8, "spread": 2.6}, "400 °C": {"r²SCAN": 8.7, "PBEsol": 7.3, "RPBE": 7.6, "spread": 1.4}}, "in_r²SCAN": {"start's_distance_from_the_void_Å": 0.4, "at_the_start": {"neighbours": {"O": {"count": 5, "shortest_Å": 1.96, "mean_Å": 2.05}, "Ti": {"count": 10, "shortest_Å": 2.7, "mean_Å": 3.0}}, "charge_e": 1.22, "volume_Å³": 10.6, "moment_μB": 1.7, "cell's_moment_μB": 0.7, "moment's_size_in_each_method_μB": {"r²SCAN": 1.7, "PBEsol": 1.1, "RPBE": 1.4}}, "host_atoms_displaced_over_1_Å_at_the_start": {}, "rise_in_the_cell's_pressure_on_insertion_GPa": 1.91, "estimated_change_at_a_relaxed_volume_eV": {"solution_energy": -0.08, "barrier": 0.03}, "at_the_top": {"neighbours": {"O": {"count": 5, "shortest_Å": 1.9, "mean_Å": 2.1}, "Ti": {"count": 8, "shortest_Å": 2.63, "mean_Å": 3.03}}, "charge_e": 1.35, "volume_Å³": 10.4, "moment_μB": 1.9, "cell's_moment_μB": 0.6, "moment's_size_in_each_method_μB": {"r²SCAN": 2.0, "PBEsol": 1.4, "RPBE": 1.7}}, "moving_most_across_the_top": "the guest", "at_the_end": {"neighbours": {"O": {"count": 6, "shortest_Å": 2.0, "mean_Å": 2.08}, "Ti": {"count": 5, "shortest_Å": 2.58, "mean_Å": 2.85}}, "charge_e": 1.59, "volume_Å³": 8.8, "moment_μB": 2.0, "cell's_moment_μB": 0.9, "moment's_size_in_each_method_μB": {"r²SCAN": 2.0, "PBEsol": 1.4, "RPBE": 1.7}}, "jump_Å": 2.23, "neighbours_left_behind": 9, "other_atoms_that_moved_over_1_Å": [], "band": [[0.0, 0.0], [0.2, 0.2], [0.5, 0.33], [0.9, 0.6], [1.4, 0.49], [1.6, 0.44], [2.0, 0.25], [2.2, 0.06]], "band's_warnings": ["neb_electronic_states"], "other_bands'_tops_eV": ["0.60", "0.60", "0.60", "1.43 (unfinished)"], "moved_with_spin": true, "rise_in_the_cell's_pressure_from_start_to_top_GPa": -0.37}}, {"cell": 3, "barrier_eV": {"r²SCAN": 1.62, "PBEsol": 1.83, "RPBE": 1.8}, "end_over_start_eV": {"r²SCAN": 0.73, "PBEsol": 0.97, "RPBE": 0.95}, "log10_of_the_hop's_rate_per_s": {"100 °C": {"r²SCAN": -9.0, "PBEsol": -11.8, "RPBE": -11.5, "spread": 2.8}, "400 °C": {"r²SCAN": 1.0, "PBEsol": -0.5, "RPBE": -0.4, "spread": 1.5}}, "in_r²SCAN": {"start's_distance_from_the_void_Å": 0.7, "at_the_start": {"neighbours": {"N": {"count": 4, "shortest_Å": 1.96, "mean_Å": 2.03}, "O": {"count": 1, "shortest_Å": 2.09, "mean_Å": 2.09}, "Ti": {"count": 9, "shortest_Å": 2.57, "mean_Å": 2.79}}, "charge_e": 1.07, "volume_Å³": 10.0, "moment_μB": 0.0, "cell's_moment_μB": 0.8, "atoms_near": "N -0.42 -0.68 -1.79; N 1.36 -1.40 -0.28; N -1.84 0.09 0.95; N 1.21 0.32 1.67; O -0.67 1.95 -0.28; Ti -0.60 1.27 -2.16; Ti -2.34 -0.76 -0.85; Ti 0.89 -1.75 1.73; Ti 2.59 0.41 -0.22; Ti -0.74 0.47 2.53; Ti 1.01 2.35 0.93; Ti -0.15 -2.61 -1.02; Ti 1.66 -1.05 -2.39; O -0.89 -2.03 2.53; N -0.66 2.43 2.24; Ti -2.53 2.15 0.74"}, "host_atoms_displaced_over_1_Å_at_the_start": {"O": 2}, "rise_in_the_cell's_pressure_on_insertion_GPa": 1.71, "estimated_change_at_a_relaxed_volume_eV": {"solution_energy": -0.06, "barrier": -0.02}, "at_the_top": {"neighbours": {"N": {"count": 3, "shortest_Å": 2.04, "mean_Å": 2.07}, "O": {"count": 1, "shortest_Å": 1.95, "mean_Å": 1.95}, "Ti": {"count": 9, "shortest_Å": 2.64, "mean_Å": 2.97}}, "charge_e": 1.19, "volume_Å³": 10.6, "moment_μB": 1.4, "cell's_moment_μB": 0.7, "moment's_size_in_each_method_μB": {"r²SCAN": 1.4, "PBEsol": 0.0, "RPBE": 0.9}}, "moving_most_across_the_top": "O, 1.9 Å from the guest", "at_the_end": {"neighbours": {"N": {"count": 3, "shortest_Å": 1.97, "mean_Å": 2.09}, "O": {"count": 2, "shortest_Å": 1.97, "mean_Å": 2.12}, "Ti": {"count": 9, "shortest_Å": 2.53, "mean_Å": 3.02}}, "charge_e": 1.2, "volume_Å³": 10.9, "moment_μB": 0.9, "cell's_moment_μB": 0.8, "moment's_size_in_each_method_μB": {"r²SCAN": 0.9, "PBEsol": 0.0, "RPBE": 0.0}}, "jump_Å": 2.01, "neighbours_left_behind": 6, "other_atoms_that_moved_over_1_Å": ["Ti 1.9", "N 1.4", "O 1.4"], "band": [[0.0, 0.0], [0.1, 0.71], [0.1, 0.23], [0.1, 0.55], [0.2, 0.87], [0.3, 0.76], [0.6, 0.6], [0.6, 1.35], [1.0, 1.55], [1.4, 1.03], [2.0, 0.67]], "band's_warnings": ["neb_electronic_states"], "other_bands'_tops_eV": ["1.87 (unfinished)", "1.93 (unfinished)", "2.78 (unfinished)", "3.00 (unfinished)", "3.35 (unfinished)", "3.46 (unfinished)"], "moved_with_spin": true, "rise_in_the_cell's_pressure_from_start_to_top_GPa": 0.25}}], "run_times": ["a search for paths on the learned potential PET-MAD-S 1.6 (121 atoms): 5,201 s on 16 vCPUs (Intel Xeon).", "r²SCAN relaxations and elastic bands in our DFT code, for a guest in a void, 18 runs (121 atoms): 122 to 414 s each on one H100.", "searches for saddles and their ends with a learned potential, and not DFT, 9 runs (121 atoms): 100 to 249 s each on one shared H100.", "searches for lower electronic states, and single points in r²SCAN, PBEsol and RPBE, in our DFT code, 8 runs (120 to 121 atoms): 41 to 156 s each on one H100.", "a search for paths on the learned potential PET-MAD-S 1.6, 3 runs (121 atoms): 1,874 to 3,480 s each on 4 vCPUs (AMD EPYC).", "r²SCAN relaxation of an element's crystal in our DFT code (1 atoms): 41 s on 8 vCPUs (Intel Xeon).", "PBEsol relaxation of an element's crystal in our DFT code (1 atoms): 11 s on 8 vCPUs (AMD EPYC).", "RPBE relaxation of an element's crystal in our DFT code (1 atoms): 27 s on 8 vCPUs (Intel Xeon).", "searches for lower electronic states, and single points in r²SCAN, PBEsol and RPBE, in our DFT code, 3 runs (120 atoms): 40 to 101 s each on one H200."]}